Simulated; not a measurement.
{"formula": "Ba4Ca5", "space_group": "I4/mmm", "property": "relaxed structure and formation energy", "method": {"name": "r²SCAN", "program": "dft", "known_error": "On alloys and other crystals with few anions or none in our tests, it missed measured formation enthalpies by 0.05 eV per atom and volumes by 1.5% on average. Its competing phases and elements may have used any of our builds. Put on one zero, their energies agreed within 0.13 meV per atom in nine of ten, but about one magnetic run in fifty ended in another state."}, "notes": ["A learned potential took the relaxation's first steps, and DFT finished it. No distortion of lower symmetry was looked for, except any that an order of spins or orbitals brings, so the crystal may be unstable against one.", "The hull is built from a list of measured and predicted phases of these elements, in the same method. Most of those were relaxed by a learned potential and then loosely by DFT, which in a few left the potential's cell as it was.", "The states at the Fermi level are averaged over about 0.1 eV.", "A label such as Ca1 counts that element's sites, in the structure's order.", "The formation energy is relative to bcc Ba and fcc Ca.", "Our list of phases has no other structure of this formula, so none was compared."], "caution": "Some of these results are doubtful; see the notes after them.", "structure": {"cell": {"a": 12.537, "c": 6.153}, "sites": [["Ba", "8i", 0.3213, 0, 0], ["Ca", "2a", 0, 0, 0], ["Ca", "8h", 0.3426, 0.3426, 0]], "relaxed_in": "r²SCAN", "before_relaxation": {"source": "a calculated one from the Alexandria database", "space_group": "I4/mmm", "cell": {"a": 12.257, "c": 6.147}, "sites": [["Ba", "8i", 0.3219, 0, 0], ["Ca", "2a", 0, 0, 0], ["Ca", "8h", 0.3398, 0.3398, 0]]}}, "values": {"formation_energy_eV_per_atom": 0.036, "energy_above_hull_meV_per_atom": 36, "cohesive_energy_eV_per_atom": 2.03, "band_gap_eV": 0.0, "states_at_fermi_level_per_eV_per_atom": 0.9, "unenhanced_sommerfeld_coefficient_mJ_per_K2_per_mol_of_atoms": 2.12, "density_g_per_cm3": 2.57, "volume_Å3_per_atom": 53.73, "magnetic_order": "antiferromagnetic", "kind_of_order_is_decided_in_this_method": true, "net_moment_μB_per_formula_unit": 0.0, "dimensions_of_bonding": 3, "is_polar": false, "nearest_neighbours_Å": {"Ca–Ca": 3.95, "Ba–Ca": 4.03}, "neighbours": {"Ba": "7 Ca (1 at 4.03, 4 at 4.19 and 2 at 4.30 Å) and 5 Ba (4 at 4.42 and 1 at 4.48 Å) [cuboctahedron]", "Ca1": "4 Ba at 4.03 Å and 8 Ca at 4.15 Å [cuboctahedron]", "Ca2": "4 Ca (2 at 3.95 and 2 at 4.15 Å) and 6 Ba (4 at 4.19 and 2 at 4.30 Å)"}, "lowest_mixture_of_other_formulas": [{"formula": "Ca", "share_of_atoms": 0.556}, {"formula": "Ba", "share_of_atoms": 0.444}], "energy_above_that_mixture_meV_per_atom": 36}, "notes_on_the_results": {"notes": ["The relaxed crystal is itself among the listed phases, one from Alexandria.", "Only some starts reach its moments, and DFT often gives such a metal moments that the real one lacks, so this one's may not be real.", "In its magnetic order, a distortion strains the crystal by up to 0.3% and shifts atoms by up to 0.01 Å, which is averaged out in the structure that is given."]}, "run_times": {"relaxation_and_ground_state": ["The learned potential PET-MAD, first guess at the structure, which DFT may not use (9 atoms): 12 s on 4 vCPUs (AMD EPYC).", "r²SCAN single point, 8 runs (9 atoms): from 10 s (81 k-points, light settings) to 1.7 min (81 k-points, spin-polarised, light settings) on 4 vCPUs (AMD EPYC), summing to 5.5 min.", "r²SCAN single point, 4 runs (18 atoms, 48 k-points, spin-polarised, light settings): 14 to 61 s each on 16 vCPUs (AMD EPYC), summing to 2.0 min.", "r²SCAN relaxation, 7 runs: from 8 s (9 atoms, 81 k-points, 6 steps) to 2.2 min (18 atoms, 96 k-points, spin-polarised, 2 steps) on 16 vCPUs (AMD EPYC), summing to 6.6 min.", "r²SCAN single point with band energies (18 atoms, 96 k-points, bands at 106 k-points, spin-polarised): 1.8 min on 16 vCPUs (AMD EPYC).", "Together these used 3.1 vCPU-hours."]}}